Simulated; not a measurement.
{"formula": "Zn2Mo3O8", "space_group": "P6_3mc", "property": "surface energy and band edges", "of": {"face": "(1 0 -1 0)", "termination": "half a plane of O, with O at 0.12 Å beneath it as cut"}, "method": {"name": "r²SCAN+U (U = 2.7 eV on Mo) on a slab, with HSE06 for the band edges that are marked so", "program": "dft", "known_error": "In our tests on ten faces, ionisation energies were on average 0.4 eV off in HSE06 and 0.8 in r²SCAN, and up to 1.1 and 1.7 too low (MgO), and seven faces' affinities 0.3 and 0.4 eV off on average, and up to 0.9 and 1.2; the surface energy is untested. No slab in those tests had a U."}, "notes": ["The band edges are the crystal's own, and leave out the face's states in the gap.", "The cut leaves half of one plane on each side, and a face that ends in a whole plane can have very different values.", "The cut breaks 10.5 Mo–O (1.95 to 2.03 Å), 7.0 Mo–Mo (2.52 Å) and 3.5 Zn–O (1.97 Å) bonds per nm², for the two new faces together.", "With a U, the d or f electrons at a face may have several states, and no other was sought.", "The slab is bare and stoichiometric. A learned potential (PET-OMat) chose its cut and starting positions, from which r²SCAN+U relaxed it, with its middle held. A reconstruction may have been missed.", "The remaining notes are on the crystal's structure and ground state.", "In our tests on oxides, the gap in r²SCAN with a U missed measured ones by 0.5 eV on average, and was about as often too wide as too narrow.", "A U works against bonds between atoms of Mo or W, and favours moments in their place: in our tests with r²SCAN, it removed the pairs of MoO₂'s measured structure, and took the real La₂Mo₂O₇ from 9 to 67 meV per atom above the hull. This crystal has such bonds, so its energy above the hull is probably too high."], "caution": "Some of these results are doubtful; see the notes after them.", "values": {"surface_energy_J_per_m2": 1.93, "ionisation_energy_eV": 6.03, "electron_affinity_eV": 3.62, "ionisation_energy_hse06_eV": 6.35, "electron_affinity_hse06_eV": 3.43, "gap_at_face_eV": 0.55, "filled_surface_states_above_valence_top_eV": 1.36, "empty_surface_states_below_conduction_bottom_eV": 0.49, "tensile_surface_stress_averaged_over_directions_N_per_m": 0.8, "outer_atoms_move_out_from_slab_middle_A": {"O": 0.19}}, "measured": ["Measured on Zn2Mo3O8 (P63mc): electron affinity 4.4 eV (polycrystalline film, from UPS valence band edge and optical gap).", "Measured on Zn2Mo3O8 (P63mc): electron affinity 4.4 eV (film).", "Measured on Zn2Mo3O8 (P63mc): ionisation energy 6.3 eV (polycrystalline film, UPS)."], "structure": {"cell": {"a": 5.773, "c": 9.91}, "sites": [["Zn", "2b", "1/3", "2/3", 0], ["Zn", "2b", "1/3", "2/3", 0.4318], ["Mo", "6c", 0.1454, 0.8546, 0.6982], ["O", "2a", 0, 0, 0.0554], ["O", "2b", "1/3", "2/3", 0.8039], ["O", "6c", 0.1669, 0.8331, 0.3146], ["O", "6c", 0.4882, 0.5118, 0.5831]], "relaxed_in": "r²SCAN+U (U = 2.7 eV on Mo)", "starting_structure": "a measured one from the Crystallography Open Database", "slab": {"atoms": 130, "thickness_A": 25.0, "surface_cell": {"a": 5.77, "b": 9.91, "gamma": 90.0}}}, "ground_state": {"method": "r²SCAN+U", "program": "dft", "energy_above_hull_meV_per_atom": 94, "magnetic_order": "none"}, "notes_on_the_results": {"notes": ["Relaxing moves Zn atoms by up to 1.4 Å, so the values are of a face that has rearranged, and may no longer end as it was cut.", "Another cut of this face gives 1.65 J/m²."]}, "run_times": {"this_property": ["The learned potential PET-OMat, first guess at the structure, which DFT may not use (26 atoms): 9 s on 4 vCPUs (Intel Xeon).", "The learned potential PET-OMat, screening and relaxations of candidate slabs, 4 runs: from 2.2 min (at most 128 atoms, 1 face) to 7.8 min (at most 200 atoms, 7 faces) on 16 vCPUs, summing to 19 min.", "r²SCAN+U single point, 10 runs (cell with vacuum): from 25 s (78 atoms, 6 k-points) to 2.5 min (156 atoms, 9 k-points) on 16 vCPUs (AMD EPYC), summing to 12 min.", "r²SCAN+U single point, 4 runs: from 14 s (26 atoms, 48 k-points) to 2.8 min (78 atoms, 15 k-points, cell with vacuum) on 4 vCPUs, summing to 3.8 min.", "r²SCAN+U single point (26 atoms, 700 k-points): 3 s on one H100 GPU.", "r²SCAN+U relaxation in a fixed cell, 6 runs (cell with vacuum): from 59 s (78 atoms, 6 k-points, 8 steps) to 4.1 min (130 atoms, 12 k-points, 8 steps) on 16 vCPUs, summing to 15 min.", "r²SCAN+U single point with band energies, 3 runs (cell with vacuum): from 3.4 min to 4.5 min (both of those: 130 atoms, 15 k-points, bands at 18 k-points) on 16 vCPUs (AMD EPYC), summing to 12 min.", "r²SCAN+U single point with band energies (26 atoms, 48 k-points, bands at 1 k-point): 11 s on 4 vCPUs (AMD EPYC).", "HSE06 single point with band energies (26 atoms, 48 k-points, bands at 1 k-point): 48 s on 16 vCPUs (AMD EPYC).", "HSE06 single point, 2 runs (78 atoms, 6 k-points, cell with vacuum): 72 to 78 min each on 16 vCPUs (AMD EPYC).", "HSE06 single point (104 atoms, 4 k-points, cell with vacuum): 57 min on 32 vCPUs (AMD EPYC).", "Together these used 86 vCPU-hours and 3 s of an H100.", "These runs were for 4 cuts of its faces together."]}}